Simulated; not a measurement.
{"formula": "HgTi(AsO4)2", "space_group": "C2/m", "property": "effective masses", "method": {"name": "r²SCAN without spin–orbit coupling or phonons, as the bare bands' conductivity masses, averaged over each edge's carriers at 300 K", "program": "The DFT code and BoltzTraP2 26.3.1", "known_error": "In our tests against HSE06 with spin–orbit coupling, r²SCAN's mean masses were 8% off for the electrons of 12 semiconductors and 13% off for the holes of nine, which were mostly too light."}, "notes": ["A carrier's mass is the harmonic mean over directions.", "The distance to the next band is the least at one k-point, among the states within 0.1 eV of the edge.", "Coordinates of k are in the reciprocal axes of the conventional cell.", "The remaining notes are on the crystal's structure and ground state.", "The gap in r²SCAN is typically 20 to 30% too narrow, by our tests."], "values": {"electron_mass_mₑ": 1.9, "electron_masses_by_direction_mₑ": {"along b": 0.94, "at 2° from a": 1.9, "at 2° from the normal to the ab plane": 40}, "electron_density_of_states_mass_mₑ": 3.3, "effective_density_of_conduction_states_at_300_K_per_cm3": 1.5e+20, "conduction_bottom_at": "zone-boundary point k = (1, 0, 0)", "distance_to_the_next_conduction_band_eV": 0.37, "hole_mass_mₑ": 2.3, "hole_masses_by_direction_mₑ": {"along b": 1.6, "along [101]": 1.9, "at 9° from [10−1]": 5.6}, "hole_density_of_states_mass_mₑ": 2.4, "effective_density_of_valence_states_at_300_K_per_cm3": 9.5e+19, "valence_top_at": "zone-boundary point k = (1, 0, 0)", "distance_to_the_next_valence_band_eV": 0.35}, "structure": {"cell": {"a": 8.522, "b": 5.489, "c": 7.468, "beta": 97.95}, "sites": [["Hg", "2a", 0, 0, 0], ["Ti", "2c", 0, 0, 0.5], ["As", "4i", 0.3324, 0, 0.2895], ["O", "4i", 0.2129, 0, 0.4498], ["O", "4i", 0.2388, 0, 0.0755], ["O", "8j", 0.0497, 0.2511, 0.6883]], "relaxed_in": "r²SCAN", "starting_structure": "a calculated one, made by putting other elements into a structure from the Materials Project or the Crystallography Open Database and relaxing it with the learned potential PET-OMat"}, "ground_state": {"method": "r²SCAN", "program": "dft", "energy_above_hull_meV_per_atom": 0, "magnetic_order": "none"}, "run_times": {"this_property": ["r²SCAN single point with band energies (12 atoms, 63 k-points, bands at 88 k-points): 21 s on 4 vCPUs (Intel Xeon).", "r²SCAN single point with band energies, 4 runs (12 atoms, 63 k-points): from 9 s (bands at 285 k-points) to 18 s (bands at 258 k-points) on 16 vCPUs (Intel Xeon), summing to 60 s.", "BoltzTraP2, band interpolation and Boltzmann transport (12 atoms, 5 bands, 603 irreducible k-points): 8 s on 4 vCPUs (Intel Xeon).", "Together these used 18 vCPU-minutes."]}}